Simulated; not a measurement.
{"formula": "BaMnRhO6", "space_group": "P312", "property": "magnetic ground state among collinear orders", "method": {"name": "r²SCAN", "program": "dft", "known_error": "On insulators without a U in our tests, it told rightly whether a magnet has a net moment or is an antiferromagnet in 124 of 135, missed measured ordered moments by 0.4 μB on average, and gave an order to 9 of 22 that really have none. Its competing phases and elements may have used any of our builds. Put on one zero, their energies agreed within 0.13 meV per atom in nine of ten, but about one magnetic run in fifty ended in another state."}, "notes": ["The moments are spins alone, and a site's is that within a sphere whose radius is about 0.4 of its atom's shortest bond. That holds only a third to three quarters of a 4d or 5d ion's spin."], "caution": "Some of these results are doubtful; see the notes after them.", "structure": {"cell": {"a": 5.087, "c": 5.715}, "sites": [["Ba", "1a", 0, 0, 0], ["Mn", "1d", "1/3", "2/3", 0.5], ["Rh", "1f", "2/3", "1/3", 0.5], ["O", "6l", 0.0072, 0.3888, 0.6843]], "relaxed_in": "r²SCAN", "starting_structure": "a calculated one from the Alexandria database"}, "values": {"magnetic_order": "ferrimagnetic", "kind_of_order_is_decided_in_this_method": true, "net_moment_μB_per_formula_unit": 0.0, "site_moments_μB": {"Mn": 2.33, "Rh": -1.1, "O": -0.19}, "list_of_orders": [{"order": "the ground state's order (spins opposed in all of the Mn–Rh pairs at 2.92 Å and none of the Mn–Mn pairs at 5.83 Å)", "energy_meV_per_magnetic_atom": -205}, {"order": "spins opposed in all of the Mn–Rh pairs at 2.92 Å and all of the Mn–Mn pairs at 5.83 Å", "energy_meV_per_magnetic_atom": -205}, {"order": "spins opposed in 2/3 of the Mn–Rh pairs at 2.92 Å and none of the Mn–Mn pairs at 5.83 Å", "energy_meV_per_magnetic_atom": -151}, {"order": "parallel spins", "energy_meV_per_magnetic_atom": 0}]}, "ground_state": {"method": "r²SCAN", "program": "dft", "energy_above_hull_meV_per_atom": 92}, "notes_on_the_results": {"notes": ["By their coarse meshes of k-points, the list's energies can be several meV off.", "Spins are opposed in all of the Mn–Rh pairs at 2.94 Å.", "This is the lowest state found from 14 collinear starts. The list's distances and energies, per Mn or Rh atom, are from rougher runs with fewer k-points, on the structure relaxed from parallel spins. With the two compared states relaxed and with the full k-points, this state lies 229 meV per Mn or Rh atom below parallel spins. The list leaves out further states, from −151 up.", "Without a U, the gap in r²SCAN of a compound with moments on an open d shell can be several times too narrow.", "The ground state leaves out spin–orbit coupling, which is strong on Rh, and can change or remove the moments, and with them the order and any gap."]}}